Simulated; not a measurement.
{"material": "amorphous SiO₂/largely crystalline HfO₂ with an oxide layer of 75% Dy and 25% Rb", "family": "dipole layers between amorphous silica and largely crystalline hafnia", "design": {"dopant": "Rb", "codopant": "Dy", "share": 75}, "added_cations_1e14_per_cm2": {"Dy": 5.44, "Rb": 1.81}, "method": "Learned potentials made this structure. NEP89 quenched the two films, and PET-MAD relaxed them, and then, with every mass set to 25 u, melted the middle of the stack at 5000 K, held it at 3200 K for 4.5 ps, cooled it to 1400 K in 9 ps and then to 100 K, and relaxed it. r²SCAN in our DFT code at 500 eV (PAW, Γ point, dipole correction) then relaxed it for up to 12 steps, towards 0.12 eV/Å. Atoms tagged 0 stayed where the potentials put them, and those tagged 2 moved as one body. The undoped stacks' and crystalline oxides' values were calculated beforehand in our DFT code, with the same PAW files. A threshold shift is the vacuum step of a blank, which is the same stack with a layer of HfO₂, less this stack's. The learned potential is poor for open 4f shells, so it melted Y in place of Dy, and only the DFT relaxation tells the two apart. There Dy is trivalent, with its 4f electrons held in the core, so their levels are left out of the gap.", "check_against_measurements": "This method missed its check: for six elements, differences between mean shifts were 0.32 V off, where 0.25 was allowed and predicting no change gives 0.44. That supports a large change's direction, and not its size. The other quantities are unchecked. Measured with Dy alone, in other stacks: about −0.25 V from a 1 nm cap, of which an unknown share reached the interface (Van Elshocht et al., Journal of Vacuum Science and Technology B 27, 209, 2009). No measured shift was compared for Rb.", "limits": "There is no silicon channel, gate metal or fixed charge, and the layer was put at the interface by hand. The potentials have no explicit long-range electrostatics. PET-MAD's energies favour large dipoles more than r²SCAN's do, so it probably exaggerates differences between layers. The slab's free faces can set its gap. The melt's height is fixed by an assumed volume for each oxide, which the added thickness mostly repeats.", "note": "This is one small glass. Its step scatters from glass to glass by 0.6 to 1.2 V, depending on the layer, so only the mean of many is a prediction. A state's shares are as our DFT code divides it among the atoms, and another division would give other shares.", "caution": "Some of these results are doubtful; see the notes after them.", "zero_of_the_shifts": "The blank only adds HfO₂ to HfO₂, which should shift nothing, yet its vacuum step lies 0.26 ± 0.05 V from that of the stack with no layer, for an unknown cause. So the zero of these shifts is unsure by about that much, and those from the blank were mostly more negative than the measured ones.", "threshold_shift_of_all_cells_V": {"mean": -0.789, "standard_error": 0.092, "cells": 127, "mean_from_the_stack_with_no_layer": -0.521}, "r2SCAN": {"vacuum_step_hafnia_less_silica_eV": -0.707, "slab_gap_eV": 4.352, "highest_filled_state_shares": {"O": 0.96, "Si": 0.0, "Hf": 0.04, "Dy": 0.0, "Rb": 0.0}, "lowest_empty_state_shares": {"O": 0.46, "Si": 0.01, "Hf": 0.48, "Dy": 0.04, "Rb": 0.01}, "threshold_shift_V": -0.089, "largest_force_left_eV_per_angstrom": 0.1, "dopants": {"Dy": {"effective_coordination_number": 5.46, "oxygen_bond_angstrom": 2.256, "share_of_its_oxygens_on_Si": 0.56, "share_of_its_oxygens_on_Hf": 0.63}, "Rb": {"effective_coordination_number": 5.11, "oxygen_bond_angstrom": 2.907, "share_of_its_oxygens_on_Si": 0.64, "share_of_its_oxygens_on_Hf": 0.55}}, "Si_O_Si_bridges": 40, "oxygens_on_one_Si": 16, "O_O_bonds": 0}, "structure_from_the_learned_potentials": {"cell_angstrom": [10.5, 10.5, 29.0], "elements": "O Si O O Si O O O Si O O O Si Si O O Si O O Si Si Si O O O O O O O Si Si O O Si O Si Si O Si O O O O O O O Si O O Si O Si O Si O Si O O O Si O O O Si O O Si Si O O O O O O Hf O O Hf O Hf O Hf O O Hf O O O O O O Hf O O Hf Hf O O Hf O Hf O O O O O O Hf Hf Hf O Hf O Hf Hf O Hf O O O O Hf O O O Hf Hf O O Hf O O O Hf O O Hf O O O Hf O O O O Dy Dy O O O O Rb O O Dy Dy Rb O Dy O Dy O", "tags": "111010011110011110000000011011011100110100001000111110100110100100001011222122221211212122112121111122112111112221121122112212211222121112221221111111111111111111", "positions_angstrom": [[0.272, 3.416, 13.796], [10.168, 2.002, 14.316], [5.998, 6.17, 9.07], [5.727, 4.44, 7.234], [3.574, 8.566, 11.233], [9.86, 3.636, 5.834], [4.069, 10.345, 7.572], [9.685, 9.727, 10.163], [1.794, 3.749, 13.193], [6.838, 3.738, 9.548], [4.396, 9.128, 15.038], [3.89, 1.062, 5.23], [5.192, 7.603, 6.018], [4.091, 9.929, 13.684], [1.649, 3.995, 9.426], [2.433, 9.545, 10.745], [1.696, 5.581, 8.998], [2.062, 2.992, 5.583], [9.553, 6.292, 5.992], [6.739, 4.906, 8.391], [4.602, 10.347, 6.027], [10.162, 10.208, 6.46], [0.714, 2.523, 7.77], [4.682, 3.587, 5.146], [3.867, 2.398, 7.488], [8.199, 7.806, 10.627], [5.282, 0.35, 18.209], [0.279, 1.008, 5.662], [8.743, 2.025, 9.057], [8.702, 8.777, 9.332], [3.622, 2.554, 5.869], [1.044, 6.31, 10.275], [2.487, 9.911, 13.577], [8.978, 7.929, 12.077], [6.201, 0.14, 6.195], [4.479, 6.776, 8.862], [1.389, 6.637, 11.807], [0.702, 1.629, 10.172], [4.22, 1.172, 8.514], [3.243, 1.649, 9.748], [7.399, 4.626, 5.258], [4.439, 8.884, 5.32], [8.222, 4.952, 7.705], [5.248, 6.187, 5.223], [5.814, 1.362, 8.993], [1.017, 6.368, 7.699], [5.783, 4.693, 5.641], [9.318, 7.638, 8.327], [1.471, 5.325, 12.76], [2.04, 2.638, 10.233], [4.687, 9.226, 12.286], [5.197, 9.869, 19.607], [10.378, 1.694, 15.935], [8.778, 4.847, 6.158], [4.927, 0.885, 13.699], [7.301, 9.563, 6.697], [8.658, 9.953, 5.919], [3.301, 5.716, 8.974], [2.846, 7.306, 12.036], [10.303, 7.266, 7.083], [0.213, 7.753, 12.145], [10.142, 0.188, 8.014], [4.367, 7.405, 7.388], [7.166, 2.109, 9.677], [7.586, 9.566, 8.3], [0.325, 8.695, 6.429], [10.347, 1.604, 8.781], [0.586, 2.57, 6.154], [7.223, 1.636, 11.22], [6.732, 8.081, 6.295], [8.508, 6.851, 13.158], [4.396, 7.914, 9.999], [8.691, 9.479, 21.84], [5.192, 6.756, 22.039], [1.692, 8.231, 23.425], [4.54, 6.76, 16.685], [3.433, 1.835, 23.849], [10.438, 0.394, 22.319], [5.185, 4.227, 21.842], [10.438, 5.643, 22.326], [10.369, 6.708, 16.433], [5.194, 8.23, 23.429], [3.4, 5.489, 20.237], [8.579, 1.19, 17.815], [6.939, 0.392, 22.326], [4.948, 8.36, 18.969], [6.937, 1.832, 23.854], [3.454, 2.868, 19.799], [10.442, 9.526, 23.792], [1.689, 6.756, 22.037], [7.32, 9.501, 14.929], [8.552, 4.709, 19.532], [1.688, 1.507, 22.033], [8.893, 9.44, 12.667], [8.686, 2.979, 23.43], [0.325, 6.814, 18.284], [7.836, 9.172, 17.541], [3.277, 1.301, 16.089], [6.718, 2.02, 17.879], [0.06, 5.58, 20.081], [1.686, 2.978, 23.426], [6.945, 9.526, 23.802], [8.597, 6.631, 18.813], [10.079, 3.294, 19.319], [3.441, 7.086, 23.849], [0.1, 0.612, 20.084], [2.093, 7.929, 18.326], [5.174, 3.94, 19.88], [3.372, 1.557, 18.142], [8.479, 0.281, 15.952], [10.438, 1.832, 23.85], [3.439, 5.643, 22.324], [8.69, 6.757, 22.038], [1.691, 4.136, 19.624], [0.015, 1.601, 18.369], [8.688, 1.509, 22.037], [6.106, 5.22, 16.639], [7.523, 4.046, 17.74], [3.444, 9.529, 23.8], [10.443, 7.084, 23.853], [8.588, 1.592, 14.137], [8.261, 8.588, 19.342], [5.197, 9.477, 21.844], [5.189, 1.505, 22.04], [6.847, 5.296, 20.32], [8.692, 8.23, 23.427], [6.938, 5.642, 22.327], [5.157, 5.252, 18.422], [6.553, 1.467, 15.91], [3.438, 0.393, 22.323], [6.929, 4.275, 23.803], [1.695, 9.478, 21.839], [10.197, 8.586, 19.199], [5.186, 2.98, 23.428], [6.564, 2.555, 19.789], [6.786, 9.982, 20.081], [3.703, 6.687, 18.525], [8.68, 4.229, 21.845], [6.943, 7.082, 23.854], [1.686, 4.227, 21.843], [4.691, 2.383, 15.171], [10.431, 4.274, 23.799], [3.434, 4.278, 23.8], [1.694, 2.764, 18.107], [5.669, 4.152, 15.048], [5.823, 8.63, 16.512], [0.632, 10.137, 11.727], [2.164, 2.972, 11.798], [10.026, 9.543, 15.686], [1.668, 0.283, 17.849], [0.554, 0.905, 13.566], [7.279, 4.455, 12.529], [3.693, 0.05, 20.039], [1.948, 5.46, 18.14], [7.165, 0.298, 12.923], [1.516, 0.039, 15.473], [2.48, 6.576, 15.054], [3.004, 3.469, 14.208], [1.612, 9.554, 19.657], [4.852, 2.873, 17.377], [8.866, 7.676, 15.191], [7.1, 6.788, 16.059]]}, "structure_after_r2SCAN": {"cell_angstrom": [10.5, 10.5, 29.0], "elements": "O Si O O Si O O O Si O O O Si Si O O Si O O Si Si Si O O O O O O O Si Si O O Si O Si Si O Si O O O O O O O Si O O Si O Si O Si O Si O O O Si O O O Si O O Si Si O O O O O O Hf O O Hf O Hf O Hf O O Hf O O O O O O Hf O O Hf Hf O O Hf O Hf O O O O O O Hf Hf Hf O Hf O Hf Hf O Hf O O O O Hf O O O Hf Hf O O Hf O O O Hf O O Hf O O O Hf O O O O Dy Dy O O O O Rb O O Dy Dy Rb O Dy O Dy O", "tags": "111010011110011110000000011011011100110100001000111110100110100100001011222122221211212122112121111122112111112221121122112212211222121112221221111111111111111111", "positions_angstrom": [[-0.126, 3.452, 13.52], [9.714, 2.091, 14.142], [5.997, 6.177, 9.06], [5.727, 4.44, 7.234], [3.426, 8.598, 11.199], [9.86, 3.636, 5.834], [4.069, 10.345, 7.572], [9.542, 9.746, 10.186], [1.435, 3.823, 13.065], [6.824, 3.736, 9.526], [3.82, 9.582, 15.012], [3.89, 1.062, 5.23], [5.192, 7.603, 6.018], [3.72, 10.225, 13.554], [1.604, 4.031, 9.44], [2.311, 9.547, 10.599], [1.695, 5.61, 8.995], [2.062, 2.992, 5.583], [9.553, 6.292, 5.992], [6.739, 4.906, 8.391], [4.602, 10.347, 6.027], [10.162, 10.208, 6.46], [0.714, 2.523, 7.77], [4.682, 3.587, 5.146], [3.867, 2.398, 7.488], [8.068, 7.764, 10.525], [4.677, 0.824, 18.107], [0.279, 1.008, 5.662], [8.744, 2.037, 9.026], [8.647, 8.756, 9.314], [3.622, 2.554, 5.869], [1.023, 6.432, 10.196], [2.136, 10.224, 13.318], [8.76, 7.884, 12.006], [6.201, 0.14, 6.195], [4.479, 6.776, 8.862], [1.209, 6.742, 11.751], [0.698, 1.624, 10.155], [4.22, 1.172, 8.514], [3.249, 1.693, 9.753], [7.399, 4.626, 5.258], [4.439, 8.884, 5.32], [8.222, 4.952, 7.705], [5.248, 6.187, 5.223], [5.814, 1.358, 8.949], [1.017, 6.368, 7.699], [5.783, 4.693, 5.641], [9.318, 7.638, 8.327], [1.156, 5.381, 12.607], [2.015, 2.661, 10.219], [4.449, 9.375, 12.282], [4.54, 10.316, 19.49], [9.924, 1.917, 15.77], [8.778, 4.847, 6.158], [4.565, 1.153, 13.507], [7.301, 9.563, 6.697], [8.658, 9.953, 5.919], [3.303, 5.704, 8.96], [2.65, 7.411, 12.072], [10.303, 7.266, 7.083], [0.003, 7.826, 12.076], [10.142, 0.188, 8.014], [4.367, 7.405, 7.388], [7.163, 2.114, 9.634], [7.586, 9.566, 8.3], [0.325, 8.695, 6.429], [10.347, 1.604, 8.781], [0.586, 2.57, 6.154], [7.173, 1.654, 11.162], [6.732, 8.081, 6.295], [8.32, 6.755, 13.043], [4.331, 7.872, 10.051], [8.016, 9.999, 21.571], [4.517, 7.276, 21.77], [1.018, 8.75, 23.156], [3.916, 7.186, 16.438], [2.759, 2.355, 23.58], [9.764, 0.914, 22.05], [4.51, 4.747, 21.574], [9.764, 6.163, 22.057], [9.663, 6.96, 16.264], [4.519, 8.75, 23.16], [2.742, 6.004, 19.981], [8.037, 1.657, 17.63], [6.265, 0.912, 22.057], [4.257, 8.824, 18.806], [6.263, 2.352, 23.585], [2.843, 3.349, 19.583], [9.767, 10.046, 23.523], [1.015, 7.276, 21.768], [6.796, 9.77, 14.829], [7.88, 5.144, 19.296], [1.014, 2.026, 21.764], [8.451, 9.314, 12.706], [8.011, 3.499, 23.161], [-0.349, 7.26, 18.076], [7.221, 9.651, 17.467], [2.775, 1.584, 15.922], [6.151, 2.382, 17.75], [-0.589, 6.055, 19.838], [1.011, 3.498, 23.157], [6.27, 10.046, 23.533], [7.934, 7.104, 18.634], [9.494, 3.78, 19.056], [2.766, 7.606, 23.58], [-0.513, 1.074, 19.826], [1.422, 8.397, 17.972], [4.567, 4.402, 19.631], [2.781, 1.99, 17.944], [7.966, 0.536, 15.895], [9.763, 2.351, 23.581], [2.765, 6.163, 22.055], [8.016, 7.277, 21.769], [1.063, 4.607, 19.379], [-0.539, 2.083, 18.119], [8.014, 2.029, 21.768], [5.477, 5.593, 16.402], [6.892, 4.481, 17.522], [2.769, 10.048, 23.531], [9.768, 7.604, 23.584], [8.125, 1.727, 13.986], [7.648, 9.027, 19.27], [4.522, 9.997, 21.575], [4.515, 2.025, 21.771], [6.17, 5.822, 20.048], [8.018, 8.75, 23.158], [6.264, 6.162, 22.058], [4.447, 5.658, 18.142], [6.05, 1.747, 15.8], [2.764, 0.912, 22.054], [6.254, 4.794, 23.534], [1.021, 9.997, 21.57], [9.566, 9.017, 19.056], [4.511, 3.5, 23.159], [6.058, 3.097, 19.618], [6.148, 10.466, 19.909], [3.05, 7.156, 18.257], [8.005, 4.749, 21.576], [6.269, 7.602, 23.585], [1.011, 4.747, 21.574], [4.257, 2.627, 15.041], [9.757, 4.794, 23.531], [2.76, 4.797, 23.532], [1.134, 3.241, 17.847], [5.163, 4.435, 14.85], [5.286, 8.974, 16.397], [0.54, 10.19, 11.672], [2.035, 2.992, 11.786], [9.504, 9.784, 15.638], [1.096, 0.736, 17.657], [0.066, 0.92, 13.475], [7.041, 4.397, 12.541], [3.021, 0.53, 19.832], [1.298, 5.928, 17.9], [6.791, 0.311, 12.8], [1.1, 0.18, 15.38], [1.676, 6.345, 15.137], [2.542, 3.668, 14.192], [0.98, 9.98, 19.402], [4.314, 3.249, 17.174], [8.298, 7.962, 14.923], [6.507, 7.156, 15.856]]}, "notes_on_the_results": {"known_limit": "Where our DFT code holds a lanthanide's 4f shell in the core, it uses pslibrary's PAW files with an added f projector. That projector was set by agreement with VASP, so a repeat in VASP isn't wholly independent. "}, "run_times": ["melt and quench of 2 cells with the learned potential PET-MAD, 64 runs (162 atoms): 2,013 to 7,165 s each on 4 vCPUs (AMD EPYC, Intel Xeon).", "r²SCAN relaxation in our DFT code, 127 runs (162 atoms): 134 to 1,082 s each on 16 vCPUs (AMD EPYC, Intel Xeon).", "HSE06 single point in our DFT code, 4 runs (162 atoms): 441 to 840 s each on 16 vCPUs (AMD EPYC, Intel Xeon)."]}